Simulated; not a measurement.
{"formula": "Ba2ZnSb2", "space_group": "Ibam", "property": "electric field gradients and quadrupole couplings", "method": {"name": "r²SCAN+rVV10", "program": "dft", "known_error": "In our tests on 74 crystals, 83 quadrupole couplings of various elements lay typically 10% from the measured ones, and within 25% four times in five, though small ones can be far off."}, "notes": ["The gradients are for atoms at rest. Vzz is the tensor's principal value of largest size. A coupling is the size of eQVzz/h, for the isotope's tabulated quadrupole moment Q (Stone, IAEA, INDC(NDS)-0833, 2021).", "Spin–orbit coupling is left out, which can move the gradients at and beside Sb. In our tests it moved some heavy elements' by next to nothing, and Bi's in Bi₂Se₃ by over half.", "The remaining notes are on the crystal's structure and ground state.", "Without spin–orbit coupling, a narrow gap in r²SCAN+rVV10 of a compound of Sb, Te, Hg or Tl can be too wide as well as too narrow.", "With spin–orbit coupling a gap in r²SCAN+rVV10 is usually too narrow, so it needn't be nearer the real one than the gap without."], "caution": "Some of these results are doubtful; see the notes after them.", "values": {"sites": {"Ba": {"Vzz_1e21_V_per_m2": 3.39, "asymmetry": 0.95, "isotope": "137Ba", "quadrupole_coupling_size_MHz": 19.3, "highest_NQR_line_MHz": 11.0}, "Zn": {"Vzz_1e21_V_per_m2": 0.55, "asymmetry": 0.23, "isotope": "67Zn", "quadrupole_coupling_size_MHz": 1.63, "highest_NQR_line_MHz": 0.484}, "Sb": {"Vzz_1e21_V_per_m2": -14.9, "asymmetry": 0.13, "Vzz_axis": "at 89° to its shortest bond (to Zn)", "isotope": "121Sb", "quadrupole_coupling_size_MHz": 195, "highest_NQR_line_MHz": 58.4}}}, "structure": {"cell": {"a": 7.197, "b": 14.161, "c": 6.967}, "sites": [["Ba", "8j", 0.2038, 0.3632, 0], ["Zn", "4a", 0, 0, 0.25], ["Sb", "8j", 0.2054, 0.1104, 0]], "relaxed_in": "r²SCAN+rVV10", "starting_structure": "a measured one from the Crystallography Open Database"}, "ground_state": {"method": "r²SCAN+rVV10", "program": "dft", "energy_above_hull_meV_per_atom": 0, "magnetic_order": "none"}, "notes_on_the_results": {"notes": ["By Löwdin's projections, Sb's p orbital along the axis of Vzz holds 1.45 electrons, and the two across it 1.35 each on average. These counts move charge from anions to cations, so they compare only between sites with like neighbours, and to about 0.03 electron. So small an imbalance says little about the gradient.", "Where the asymmetry is near 1, Vzz's sign and axis say little."]}, "run_times": {"this_property": ["r²SCAN+rVV10 single point with electric field gradients (10 atoms, 128 k-points): 21 s on 4 vCPUs (AMD EPYC).", "r²SCAN+rVV10 single point (10 atoms, 128 k-points): 26 s on 4 vCPUs (AMD EPYC).", "Together these used 3.1 vCPU-minutes."]}}